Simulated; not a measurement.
{"formula": "NaEuPd4", "space_group": "F-43m", "property": "optical response and colour of a metal", "method": {"name": "r²SCAN", "program": "dft", "known_error": "In our tests on 21 metals, its reflectance near 633 nm missed the measured one by 4 percentage points in the median, but by 19 to 28 in copper, TiN and AuAl₂, and in an earlier test by 38 in VN."}, "notes": ["The spectrum is that of independent particles, without local fields or spin–orbit coupling. The free electrons' damping isn't calculated, but taken as 0.1 eV. The transitions between bands are smeared by 0.1 eV, and their lifetimes, which would smooth peaks and dips, are left out.", "A reflectance is a flat surface's at normal incidence, and the colour is that of its mirror reflection in daylight. They and ε are means over polarisations. The film is free-standing and has that mean ε, and the sunlight is AM1.5G. The sphere is far smaller than the wavelength, and a value for a range is a mean over photon energy.", "These are the figures of the magnetic order that is given, and can change much with that order. The plasma energy and colour can be far off if the moments are false. r²SCAN misplaces the f levels of Eu, so the transitions from or to them are unreliable.", "The lowest plasmon is taken as the first energy at which ε₁ rises through zero with an ε₂ under 2, or under 5 if that zero is sharp. The strongest peak of energy loss can lie far higher. Over 8 eV ε₁ often grazes zero, so the plasmon can be many eV wide, and another zero could have counted. Its energy hasn't been tested against measurement.", "The remaining notes are on the crystal's structure and ground state.", "r²SCAN puts Eu's filled 4f levels too high, which narrows the gap of a compound of divalent Eu or closes it, and its volume can be 5% too small. It also binds trivalent Eu too weakly, by about 0.6 eV for each Eu atom beyond its usual error, in our test against measurement.", "r²SCAN can choose the wrong magnetic order in a metal."], "caution": "The crystal's structure or ground state is in some doubt; see the notes after the results.", "structure": {"cell": {"a": 7.648}, "sites": [["Na", "4a", 0, 0, 0], ["Eu", "4c", 0.25, 0.25, 0.25], ["Pd", "16e", 0.6252, 0.6252, 0.6252]], "relaxed_in": "r²SCAN", "starting_structure": "a calculated one from the Open Quantum Materials Database"}, "values": {"unscreened_plasma_energy_of_free_electrons_eV": 3.21, "lowest_plasmon_eV": 9.09, "interband_onset_eV": null, "reflectance_percent": {"450 nm": 54, "550 nm": 58, "633 nm": 57, "650 nm": 57}, "permittivity_at_633_nm": {"ε1": -4.1, "ε2": 19}, "interband_ε2": {"0.5 eV": 54, "0.75 eV": 35, "1 eV": 34, "1.25 eV": 27, "1.5 eV": 32, "2 eV": 19, "3 eV": 8.4, "5 eV": 5.0}, "plasmonic_quality_−ε1/ε2_at_633_nm": 0.21, "colour_CIELAB": {"L*": 81, "a*": -1, "b*": 4, "C*": 4}, "sunlight_absorbed_by_an_opaque_piece_percent": 41, "daylight_through_a_10_nm_film_percent": 27, "absorption_of_a_small_sphere_in_water_um2_per_um3": {"400 to 700 nm": 22, "700 to 1350 nm": 5.0}, "mean_interband_ε2_from_800_to_2500_nm": 35}, "ground_state": {"method": "r²SCAN", "program": "dft", "energy_above_hull_meV_per_atom": 0, "magnetic_order": "ferromagnetic", "kind_of_order_is_decided_in_this_method": false}, "notes_on_the_results": {"notes": ["The mean ε₁ first rises through zero at 0.86 eV, but with an ε₂ of 35 that is too damped to count as a plasmon. The lowest zero that is sharp, or has little loss, is the plasmon at 9.09 eV.", "The mean ε₂ of the transitions between bands is already over 1 at 0.3 eV, the lowest energy that is looked at, so no onset is given. A clear window, in which it stays under 1 just above the plasmon, is looked for only where the plasmon lies under 5 eV.", "The absorption of a small sphere of it in water has no strong, clear peak between 0.5 and 5 eV, but rises to 84 μm² per μm³ by 5 eV. The sphere's plasmon needs ε₁ near −3.5 and a small ε₂.", "The remaining notes are on the crystal's structure and ground state.", "The magnetic order is undecided, since the lowest states are too close to rank with confidence."]}, "run_times": {"this_property": ["r²SCAN single point with independent-particle optics (6 atoms, 1,024 k-points, 119 bands, k·p interpolation between the k-points, spin-polarised): 3.3 min on 4 vCPUs (Intel Xeon)."]}}